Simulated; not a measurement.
{"formula": "Fe7C3", "space_group": "Pnma", "property": "relaxed structure and ground state", "method": {"name": "r²SCAN+D3", "program": "dft", "in_general": "The crystal is relaxed with density functional theory in a plane-wave PAW code, using r²SCAN+D3, with spin. That is r²SCAN, a meta-GGA functional, with the D3(BJ) correction for dispersion forces. DFT starts from a learned potential's guess (PET-MAD or PET-OMat) where that lies near the starting structure, and from the starting structure too where the guess goes far. A few collinear magnetic orders are tried wherever a moment survives, and the relaxation keeps the starting symmetry unless such an order lowers it. All this is at 0 K, for perfectly ordered crystals, without zero-point energy, spin–orbit coupling or a Hubbard U. D3 adds an attraction between pairs of atoms, whose strength goes by their elements and their numbers of neighbours. It is used with Becke–Johnson damping and without its three-body term. D4 has one, but its pair terms differ too, since they depend on charges and have other fitted numbers. In the binding between layers, chains or molecules, that difference outweighed the triples in about half of 38 crystals that we compared. For some elements the pairs' strength can change abruptly with the number of neighbours, which put steps of up to 75 meV per atom in the energies of their measured crystals as we scaled the cells. Such steps turned up with Cr, Mn, Fe, Co, Ni, Ge, Mo, Tc, Ru, Pd, In, Sn, W, Re, Tl and Pb, though seldom with some of them.", "caveats": ["In our tests, without D3, r²SCAN made most magnetic metals' net moments too large, a few by over half. A weak moment can be several times too large, and even a large one may not be real.", "r²SCAN puts the magnetic metals Cr, Fe and Co too low in energy beside many of their compounds, so one that has been made can seem unstable, most of all where that element is among its competing phases. In our tests, the formation energies of CoSb, Co₂P, Zr₂Co, HfCo₂, FeGe, FeSi and Cr₃Si lay about 0.1 to 0.2 eV per atom above measured ones, but those of Pt's alloys with Cr or Fe (CrPt₃, FePt, FePt₃ and Fe₃Pt) lay about as far below."]}, "notes": ["r²SCAN puts the magnetic metals Cr, Fe and Co too low in energy beside many of their compounds, so one that has been made can seem unstable, most of all where that element is among its competing phases. In our tests, the formation energies of CoSb, Co₂P, Zr₂Co, HfCo₂, FeGe, FeSi and Cr₃Si lay about 0.1 to 0.2 eV per atom above measured ones, but those of Pt's alloys with Cr or Fe (CrPt₃, FePt, FePt₃ and Fe₃Pt) lay about as far below.", "In our tests, without D3, r²SCAN made most magnetic metals' net moments too large, a few by over half. A weak moment can be several times too large, and even a large one may not be real.", "The dispersion term of r²SCAN+D3 can change abruptly with an atom's number of neighbours. As we scaled measured crystals' cells, this put steps of up to 43 meV per atom in the energies of some with Fe. We didn't check this crystal or its elements' references for such a step. One could make its cell and energy wrong."], "structure": {"cell": {"a": 4.484, "b": 6.834, "c": 11.773}, "sites": [["Fe", "4c", 0.075, 0.25, 0.1272], ["Fe", "4c", 0.2521, 0.25, 0.9164], ["Fe", "4c", 0.2533, 0.25, 0.7043], ["Fe", "8d", 0.0713, 0.066, 0.311], ["Fe", "8d", 0.25, 0.5656, 0.0208], ["C", "4c", 0.4711, 0.25, 0.0631], ["C", "8d", 0.031, 0.0277, 0.8447]], "relaxed_in": "r²SCAN+D3", "starting_structure": "a calculated one from the Materials Project", "before_relaxation": {"space_group": "Pnma", "cell": {"a": 4.517, "b": 6.857, "c": 11.762}, "sites": [["Fe", "4c", 0.077, 0.25, 0.1279], ["Fe", "4c", 0.2754, 0.25, 0.9123], ["Fe", "4c", 0.3022, 0.25, 0.6994], ["Fe", "8d", 0.058, 0.0637, 0.309], ["Fe", "8d", 0.2476, 0.5663, 0.0162], ["C", "4c", 0.4674, 0.25, 0.0613], ["C", "8d", 0.0436, 0.0261, 0.8521]]}}, "values": {"volume_Å3_per_atom": 9.02, "density_g_per_cm3": 7.86, "formation_energy_eV_per_atom": 0.171, "band_gap_eV": 0.0, "magnetic_order": "ferromagnetic", "net_spin_moment_μB_per_formula_unit": 14.87, "largest_atomic_spin_moment_μB": 2.43}, "notes_on_the_results": {"notes": ["Relaxed Fe₇C₃: space group Pnma, 40 atoms in the primitive cell, 9.02 Å³ per atom, 7.86 g/cm³", "Neighbours: Fe1 and Fe4 have 3 C at 1.93 to 1.99 Å and 11 Fe at 2.50 to 2.69 Å. Fe2 has 3 C (1 at 1.99 and 2 at 2.00 Å) and 12 Fe at 2.48 to 2.68 Å. Fe3 has 4 C (2 at 2.05 and 2 at 2.46 Å, the nearest two 96° apart) and 11 Fe at 2.49 to 2.66 Å. Fe5 has 4 C (2 at 2.03 to 2.04 and 2 at 2.38 to 2.43 Å, the nearest two 147° apart) and 11 Fe at 2.46 to 2.68 Å. C1 and C2 have 8 Fe (6 at 1.93 to 2.05 and 2 at 2.38 to 2.46 Å).", "Formation energy: 0.171 eV per atom, from ferromagnetic bcc Fe (space group Im-3m) and graphite (space group P6_3/mmc).", "Magnetism: ferromagnetic, with a net moment of 14.87 μB per formula unit (μ₀M = 1.922 T). The moments within atomic spheres, whose radii are about 0.4 of each atom's shortest bond and so grow with it, are Fe1 1.88, Fe2 2.22, Fe3 2.43, Fe4 1.90, Fe5 2.36, C1 −0.13, C2 −0.13 μB.", "This is the lowest state found from 47 collinear starts. On the structure relaxed from parallel spins, rougher runs with fewer k-points give the states these energies in meV per Fe, by the share of pairs that are opposed: parallel, 0; half of Fe5–Fe5 at 2.46 Å, none of Fe2–Fe3 at 2.50 Å and none of Fe1–Fe4 at 2.50 Å, +65; none of Fe5–Fe5 at 2.46 Å, none of Fe2–Fe3 at 2.50 Å and all of Fe1–Fe4 at 2.50 Å, +68; all of Fe5–Fe5 at 2.46 Å, all of Fe2–Fe3 at 2.50 Å and none of Fe1–Fe4 at 2.50 Å, +79. With each relaxed and with the full k-points, the best other state lies 54 meV per Fe higher. The list leaves out further states, from +86 up.", "Band gap (r²SCAN+D3): none, so it is a metal. The density of states at the Fermi level, averaged over about 0.1 eV, is 0.45 per eV per atom. Its spin polarisation is 50%, in favour of the minority spin."]}, "run_times": {"this_calculation": ["The learned potential PET-OMat, first guess at the structure, which DFT may not use (40 atoms): 9 s on 4 vCPUs (AMD EPYC).", "r²SCAN+D3 single point, 54 runs: from 15 s (40 atoms, 120 k-points, light settings) to 3.3 min (80 atoms, 144 k-points, spin-polarised) on 16 vCPUs, summing to 49 min.", "r²SCAN+D3 relaxation, 6 runs (spin-polarised): from 80 s (40 atoms, 126 k-points, 6 steps) to 4.2 min (80 atoms, 56 k-points, 11 steps) on 16 vCPUs (AMD EPYC), summing to 16 min.", "r²SCAN+D3 single point with band energies (40 atoms, 240 k-points, bands at 130 k-points, spin-polarised): 5.2 min on 16 vCPUs (AMD EPYC).", "s-dftd3, D3 dispersion energies at several volumes (40 atoms): 1 s on 4 vCPUs (Intel Xeon).", "Together these used 19 vCPU-hours."]}}